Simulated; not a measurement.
{"formula": "K2MgPuCl6", "space_group": "P2_1/c", "property": "relaxed structure and formation energy", "method": {"name": "r²SCAN+U (U = 1 eV on Pu)", "program": "dft", "known_error": "On 18 oxides and halides of Np and Pu in our tests, each left out of the fit of its elements' energies, it missed measured formation enthalpies by 0.04 eV per atom on average, but, partly against estimated enthalpies, it put some halides 0.05 to 0.27 too low."}, "notes": ["A learned potential took the relaxation's first steps, and DFT finished it. No distortion of lower symmetry was looked for, except any that an order of spins or orbitals brings, so the crystal may be unstable against one.", "The values with spin–orbit coupling rest on a further run, with no atom moved and the spins started along c. All the others leave it out.", "The hull is built from a list of measured and predicted phases of these elements, in the same method. Most of those were relaxed by a learned potential and then loosely by DFT, which in a few left the potential's cell as it was.", "The energies of the metals with a U, and of O₂, F₂ and Cl₂, each have a shift that is fitted to measured formation enthalpies.", "The density takes Pu's mass number as 244.", "A label such as Cl1 counts that element's sites, in the structure's order.", "The formation energy is relative to bcc K, hcp Mg, Pu's fitted energy and Cl₂'s fitted energy.", "Our list of phases has no other structure of this formula, so none was compared.", "In our tests, r²SCAN+U put plutonium's dihalides, Pu₂Cl₅ and Pu₂Br₅ 40 to 110 meV per atom below mixtures of the metal and the trihalide. That is doubtful, since a study of the phase diagram of Pu and PuCl₃ found no lower chloride (Los Alamos report LADC-5728).", "The moments on plutonium are the spins alone, without the orbital moment, which opposes the spin and is usually as large or larger. The real moments on plutonium, and their order, may be quite different, or they may vanish. With five 5f electrons plutonium's real moment is about 1 μB at most, and with six it is zero, so a larger spin here doesn't mean a larger real moment.", "Plutonium has no stable isotope, so this crystal is radioactive.", "The formation energy isn't corrected for spin–orbit coupling.", "In our tests on NpO₂ and PuO₂, the gap in r²SCAN+U was 0.9 to 1.4 eV too narrow (against the measured gaps in McCleskey et al., J. Appl. Phys. 113, 013515, 2013).", "With spin–orbit coupling a gap in r²SCAN+U is usually too narrow, so it needn't be nearer the real one than the gap without.", "r²SCAN+U can choose the wrong magnetic order, or give one to a crystal that really has none."], "caution": "Some of these results are doubtful; see the notes after them.", "structure": {"cell": {"a": 7.185, "b": 7.497, "c": 12.511, "beta": 124.41}, "sites": [["K", "4e", 0.225, 0.0689, 0.7476], ["Mg", "2a", 0, 0, 0], ["Pu", "2d", 0.5, 0, 0.5], ["Cl", "4e", 0.1265, 0.217, 0.4463], ["Cl", "4e", 0.2355, 0.6857, 0.4514], ["Cl", "4e", 0.3308, 0.0275, 0.2318]], "relaxed_in": "r²SCAN+U (U = 1 eV on Pu)", "before_relaxation": {"source": "a calculated one from the Alexandria database", "space_group": "P2_1/c", "cell": {"a": 7.251, "b": 7.523, "c": 12.641, "beta": 124.53}, "sites": [["K", "4e", 0.229, 0.0627, 0.7481], ["Mg", "2a", 0, 0, 0], ["Pu", "2d", 0.5, 0, 0.5], ["Cl", "4e", 0.1359, 0.2174, 0.4506], ["Cl", "4e", 0.2385, 0.6892, 0.4542], ["Cl", "4e", 0.3258, 0.0251, 0.2342]]}}, "values": {"formation_energy_eV_per_atom": -2.22, "energy_above_hull_meV_per_atom": 29, "band_gap_eV": 0.92, "gap_is_direct": true, "least_direct_gap_eV": 0.92, "density_g_per_cm3": 3.34, "volume_Å3_per_atom": 27.8, "magnetic_order": "ferromagnetic", "kind_of_order_is_decided_in_this_method": false, "net_moment_μB_per_formula_unit": 6.0, "band_gap_with_spin_orbit_eV": 0.5, "dimensions_of_bonding": 3, "is_polar": false, "nearest_neighbours_Å": {"Mg–Cl": 2.51, "Pu–Cl": 2.86, "K–Cl": 3.14}, "neighbours": {"K": "8 Cl at 3.14 to 3.67 Å [1 more Cl at 4.21 Å]", "Mg": "6 Cl (2 at 2.51, 2 at 2.52 and 2 at 2.54 Å) [MgCl₆ octahedron]", "Pu": "6 Cl (2 at 2.86 and 4 at 2.87 Å) [PuCl₆ octahedron]", "Cl1": "1 Mg at 2.54 Å, 1 Pu at 2.87 Å and 3 K (1 at 3.15, 1 at 3.35 and 1 at 3.60 Å)", "Cl2": "1 Mg at 2.52 Å, 1 Pu at 2.87 Å and 3 K (1 at 3.15, 1 at 3.35 and 1 at 3.67 Å)", "Cl3": "1 Mg at 2.51 Å, 1 Pu at 2.86 Å and 2 K at 3.14 and 3.15 Å"}, "lowest_mixture_of_other_formulas": [{"formula": "K2PuCl5", "space_group": "Pnma", "share_of_atoms": 0.571, "formation_energy_eV_per_atom": -2.403, "structure_is_from": "the Materials Project"}, {"formula": "KMgCl3", "space_group": "Pnma", "share_of_atoms": 0.286, "formation_energy_eV_per_atom": -2.209, "structure_is_from": "Alexandria"}, {"formula": "Pu2Cl5", "space_group": "C2/c", "share_of_atoms": 0.1, "formation_energy_eV_per_atom": -2.451, "structure_is_from": "OQMD"}, {"formula": "Mg", "share_of_atoms": 0.043}], "energy_above_that_mixture_meV_per_atom": 29}, "notes_on_the_results": {"notes": ["Through its 6 Cl, Mg shares corners with 6 Pu. Through its 6 Cl, Pu shares corners with 6 Mg. That count leaves out K.", "The magnetic order is undecided, since the lowest states are too close to rank with confidence. The spins lie 7.2 Å or more apart and hardly couple, so they would be paramagnetic at all but the lowest temperatures.", "The gap depends on the order: in r²SCAN+U and on the same k-points, another state, with opposed spins and no net moment, has a gap that is 0.12 eV wider.", "Occupations of the f shells' natural orbitals, out of 1 for each spin, with U = 1 eV on Pu: Pu, majority 1.00 × 3, 0.99 × 2, 0.98, 0.02 and minority 0.02 × 2, 0.01 × 4, 0.00. These 5f orbitals are found without spin–orbit coupling, which would mix them, so the real states are combinations of them.", "The electrons with a U may settle in several states, and this is the lowest that a search found in this cell.", "The band gap is direct, at Γ. Both edges of the gap belong to the majority spin. The valence bands are as high at the zone-boundary point k = (0.5, 0, 0), to within 0.01 eV. Here k is in the reciprocal axes of the conventional cell."]}, "run_times": {"relaxation_and_ground_state": ["The learned potential PET-OMat, first guess at the structure, which DFT may not use (20 atoms): 10 s on 4 vCPUs (AMD EPYC).", "r²SCAN+U single point, 18 runs (spin-polarised): from 17 s (20 atoms, 24 k-points, light settings) to 5.6 min (40 atoms, 48 k-points) on 16 vCPUs, summing to 24 min.", "r²SCAN+U single point, 2 runs (20 atoms, 12 k-points, spin-polarised, light settings): 57 to 61 s each on 4 vCPUs (Intel Xeon).", "r²SCAN+U search for the lowest filling of the orbitals, 2 runs (20 atoms, 4 k-points, spin-polarised, light settings): 73 to 88 s each on 4 vCPUs (Intel Xeon).", "r²SCAN+U relaxation (20 atoms, 36 k-points, spin-polarised, 6 steps): 5.3 min on 16 vCPUs (Intel Xeon).", "r²SCAN+U single point with band energies, 3 runs (20 atoms, spin-polarised): from 46 s (96 k-points, bands at 27 k-points) to 2.5 min (96 k-points, bands at 91 k-points) on 16 vCPUs, summing to 4.5 min.", "r²SCAN+U+SOC single point with band energies, 2 runs (20 atoms, 24 k-points): 10 min (bands at 15 k-points) and 22 min (with a search for the band edges over many further k-points) on 16 vCPUs (Intel Xeon).", "Together these used 18 vCPU-hours."]}}